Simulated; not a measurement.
{"formula": "Cs2Sr2(CO3)3", "space_group": "I2_13", "property": "large polarons", "method": {"name": "r²SCAN, by Fröhlich's model and Feynman's solution of it, from the band masses, the Born charges and the vibrations at Γ", "program": "dft", "known_error": "In our tests on six simple semiconductors and halides, the electrons' coupling lay within 20% of the value that follows from measurements in five (listed by Devreese, arXiv:cond-mat/0004497) and was half of it in CuCl (whose measured phonon we took from memory), and holes, edges of d or f bands and compounds of Pb, Bi or Po weren't tested."}, "notes": ["Masses are in electron masses, at the polar phonons' energy from each band edge, and α is the Fröhlich coupling. The model leaves out short-range forces, which can trap a carrier whatever its α.", "Here k is in the reciprocal vectors of the cell that is given.", "The remaining notes are on the crystal's structure and ground state.", "The gap in r²SCAN is typically 20 to 30% too narrow, by our tests."], "caution": "Some of these results are doubtful; see the notes after them.", "structure": {"cell": {"a": 10.058}, "sites": [["Cs", "8a", 0.305, 0.305, 0.305], ["Sr", "8a", 0.0468, 0.0468, 0.0468], ["C", "12b", 0.3448, 0, 0.25], ["O", "12b", 0.4732, 0, 0.25], ["O", "24c", -0.0037, 0.3612, 0.2818]], "relaxed_in": "r²SCAN", "starting_structure": "a calculated one from the Materials Project"}, "values": {"electron_frohlich_coupling": 9.64, "electron_polaron_binding_meV": null, "electron_polaron_mass_m_e": null, "hole_frohlich_coupling": 18.5, "hole_polaron_binding_meV": null, "hole_polaron_mass_m_e": null, "mean_longitudinal_polar_phonon_meV": 27}, "ground_state": {"method": "r²SCAN", "program": "dft", "energy_above_hull_meV_per_atom": 2, "magnetic_order": "none"}, "notes_on_the_results": {"notes": ["ε∞ is 2.64 and ε₀ is too large to be sure of, and 1/ε∞ − 1/ε₀, as a mean over directions, is 0.300. The longitudinal polar modes that screen most lie between 6 and 185 meV. One mean stands for them only roughly.", "Electrons, at a point near k = (0.94, 0.03, 0.06): the conductivity mass is 1.9, and α uses ⟨√m⟩² = 1.6, over 2 bands. Summed over the polar modes, α is 9.64, and with a mean phonon of 27 meV the length √(ħ/2mω) is 9.3 Å. The polaron is bound by 346 meV, and its mass is 170. The bands' mixing, which is left out, would make the polaron heavier. The polaron's binding and mass count as no value, since so strongly coupled a carrier may well trap itself and hop, which a large polaron's model doesn't describe.", "Holes, at H: the conductivity mass is 6.0, and α uses ⟨√m⟩² = 6.0, over 2 bands. Summed over the polar modes, α is 18.50, and with a mean phonon of 27 meV the length √(ħ/2mω) is 4.8 Å. The polaron is bound by 1060 meV, and its mass is 14000. The bands' mixing, which is left out, would make the polaron heavier. By direction and band, the masses run from about 2.9 to 15 or more, so one mass stands for them only roughly. The polaron's binding and mass count as no value, since so strongly coupled a carrier may well trap itself and hop, which a large polaron's model doesn't describe."]}, "run_times": {"this_property": ["r²SCAN DFPT Γ-point phonons, permittivity and Born charges with their ground state (32 atoms, 3×3×3 k-mesh, further k-points of its own for the field's response): 84 s on 16 vCPUs (AMD EPYC).", "r²SCAN single point with band energies, 2 runs (32 atoms, 3×3×3 k-mesh): 30 s (bands at 56 k-points) and 1.9 min (bands at 393 k-points) on 16 vCPUs (AMD EPYC).", "r²SCAN single point with band energies, 2 runs (32 atoms, 3×3×3 k-mesh): 15 s (bands at 1 k-point) and 15 s (bands at 2 k-points) on 4 vCPUs (AMD EPYC).", "Together these used 62 vCPU-minutes."]}}